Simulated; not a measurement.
{"formula": "La9AlSn2", "space_group": "P4/mmm", "property": "Mössbauer parameters", "of": {"nucleus": "119Sn"}, "method": {"name": "r²SCAN", "program": "dft", "known_error": "In our tests its isomer shifts missed 27 measured ones by 0.12 mm/s on average, and its splittings were typically a quarter off, and too large for tin(II)."}, "notes": ["The parameters are for atoms at rest. Velocities are for the γ ray of 23.87 keV. The splitting has the sign of eQVzz, for the excited level's tabulated quadrupole moment Q of −132 mb (Stone, IAEA, INDC(NDS)-0833, 2021).", "The hyperfine field rests on the calculated magnetic order, leaves out its orbital and dipolar parts, and isn't given as a value. At Sb in Pd₂MnSb it was 15% too large (Phys. Rev. C 13, OSTI 7362589).", "The isomer shift is against CaSnO₃ or SnO₂, from the density at the nucleus by a straight line that is fitted to the measured shifts of 27 sites. How well it ranks similar crystals hasn't been tested.", "Spin–orbit coupling is left out, which can move the gradients at and beside Sn. In our tests it moved some heavy elements' by next to nothing, and Bi's in Bi₂Se₃ by over half.", "The gradients are those of the magnetic state, whose order, uneven filling of the orbitals or slight distortion can give a site a gradient or an asymmetry that the structure's symmetry forbids."], "caution": "The crystal's structure or ground state is in some doubt; see the notes after the results.", "values": {"sites": {"Sn": {"isomer_shift_mm_per_s": 1.78, "quadrupole_splitting_mm_per_s": -0.08, "Vzz_1e21_V_per_m2": 0.93, "asymmetry": 0, "Vzz_axis": "along c", "contact_hyperfine_field_T": null}}}, "structure": {"cell": {"a": 5.032, "c": 15.082}, "sites": [["La", "1a", 0, 0, 0], ["La", "2e", 0, 0.5, 0.5], ["La", "2g", 0, 0, 0.3315], ["La", "4i", 0, 0.5, 0.1641], ["Al", "1c", 0.5, 0.5, 0], ["Sn", "2h", 0.5, 0.5, 0.332]], "relaxed_in": "r²SCAN", "starting_structure": "a calculated one from the Alexandria database"}, "ground_state": {"method": "r²SCAN", "program": "dft", "energy_above_hull_meV_per_atom": 13, "magnetic_order": "ferromagnetic", "kind_of_order_is_decided_in_this_method": false}, "notes_on_the_results": {"notes": ["At Sn the calculation gives a contact hyperfine field of −2.4 T, counted as positive along the crystal's net spin moment.", "By Löwdin's projections, Sn's valence shell holds 1.37 s and 3.02 p electrons, of which the p orbital along the axis of Vzz holds 1.00 electrons, and the two across it 1.01 each on average. These counts move charge from anions to cations, so they compare only between sites with like neighbours, and to about 0.03 electron. In our tests an imbalance of under 0.2 electron followed the gradient poorly. In a few test crystals an s electron was worth about +3.6 mm/s of shift, and a p electron −0.4.", "The remaining notes are on the crystal's structure and ground state.", "The magnetic order is undecided, since the lowest states are too close to rank with confidence. DFT often gives a metal weak moments that the real one lacks, so this one's may not be real."]}, "run_times": {"this_property": ["r²SCAN single point with electric field gradients, 2 runs (12 atoms, spin-polarised): 51 s (256 k-points) and 62 s (486 k-points) on 16 vCPUs (AMD EPYC).", "r²SCAN single point (12 atoms, 256 k-points, spin-polarised): 66 s on 16 vCPUs (AMD EPYC).", "Together these used 48 vCPU-minutes."]}}